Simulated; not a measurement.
{"formula": "La2Ag3Au4", "space_group": "Fmmm", "property": "relaxed structure and formation energy", "method": {"name": "r²SCAN", "program": "dft", "known_error": "On alloys and other crystals with few anions or none in our tests, it missed measured formation enthalpies by 0.05 eV per atom and volumes by 1.5% on average. Its competing phases and elements may have used any of our builds. Put on one zero, their energies agreed within 0.13 meV per atom in nine of ten, but about one magnetic run in fifty ended in another state."}, "notes": ["A learned potential took the relaxation's first steps, and DFT finished it. No distortion of lower symmetry was looked for, except any that an order of spins or orbitals brings, so the crystal may be unstable against one.", "The values with spin–orbit coupling rest on a further run, with no atom moved. All the others leave it out.", "The hull is built from a list of measured and predicted phases of these elements, in the same method. Most of those were relaxed by a learned potential and then loosely by DFT, which in a few left the potential's cell as it was.", "In our tests the cohesive energies of 22 transition metals missed by 0.4 eV per atom on average, and a compound carries its elements' errors in proportion.", "The states at the Fermi level are averaged over about 0.1 eV.", "A label such as Ag1 counts that element's sites, in the structure's order.", "The formation energy is relative to double hcp La, fcc Ag and fcc Au.", "Our list of phases has no other structure of this formula, so none was compared."], "values": {"formation_energy_eV_per_atom": -0.534, "energy_above_hull_meV_per_atom": 56, "cohesive_energy_eV_per_atom": 3.89, "band_gap_eV": 0.0, "states_at_fermi_level_per_eV_per_atom": 0.56, "unenhanced_sommerfeld_coefficient_mJ_per_K2_per_mol_of_atoms": 1.31, "density_g_per_cm3": 11.87, "volume_Å3_per_atom": 21.6, "magnetic_order": "none", "formation_energy_with_spin_orbit_eV_per_atom": -0.535, "band_gap_with_spin_orbit_eV": 0.0, "states_at_fermi_level_with_spin_orbit_per_eV_per_atom": 0.57, "dimensions_of_bonding": 3, "is_polar": false, "nearest_neighbours_Å": {"Ag–Ag": 2.75, "Au–Au": 2.89, "La–Au": 3.14}, "neighbours": {"La": "8 Au (2 at 3.14, 4 at 3.20 and 2 at 3.21 Å) and 6 Ag (4 at 3.49 and 2 at 3.51 Å)", "Ag1": "4 Ag at 2.75 Å, 4 Au at 2.94 Å and 4 La at 3.51 Å [icosahedron]", "Ag2": "4 Ag (2 at 2.75 and 2 at 2.78 Å), 4 Au at 2.98 Å and 4 La at 3.49 Å [icosahedron]", "Au": "4 Au (1 at 2.89, 1 at 3.10 and 2 at 3.23 Å), 3 Ag (1 at 2.94 and 2 at 2.98 Å) and 4 La (1 at 3.14, 2 at 3.20 and 1 at 3.21 Å)"}, "lowest_mixture_of_other_formulas": [{"formula": "LaAu2", "space_group": "P6/mmm", "share_of_atoms": 0.667, "formation_energy_eV_per_atom": -0.885, "structure_is_by_analogy": true}, {"formula": "Ag", "share_of_atoms": 0.333}], "energy_above_that_mixture_meV_per_atom": 56}, "structure": {"cell": {"a": 5.552, "b": 9.489, "c": 14.762}, "sites": [["La", "8i", 0, 0, 0.3543], ["Ag", "4a", 0, 0, 0], ["Ag", "8e", 0.25, 0.25, 0], ["Au", "16m", 0, 0.1633, 0.1694]], "relaxed_in": "r²SCAN", "before_relaxation": {"source": "a calculated one from the Alexandria database", "space_group": "Fmmm", "cell": {"a": 5.575, "b": 9.564, "c": 14.865}, "sites": [["La", "8i", 0, 0, 0.3552], ["Ag", "4a", 0, 0, 0], ["Ag", "8e", 0.25, 0.25, 0], ["Au", "16m", 0, 0.1622, 0.1705]]}}, "notes_on_the_results": {"notes": ["No lower state came from starting with parallel or opposed spins."]}, "run_times": {"relaxation_and_ground_state": ["The learned potential PET-MAD, first guess at the structure, which DFT may not use (9 atoms): 11 s on 4 vCPUs (AMD EPYC).", "r²SCAN single point, 8 runs (9 atoms): from 10 s (192 k-points, light settings) to 31 s (192 k-points, spin-polarised, light settings) on 4 vCPUs (AMD EPYC), summing to 2.6 min.", "r²SCAN single point, 4 runs (18 atoms, 96 k-points, spin-polarised, light settings): 11 to 17 s each on 16 vCPUs (AMD EPYC), summing to 55 s.", "r²SCAN relaxation (9 atoms, 192 k-points, 5 steps): 7 s on 16 vCPUs (AMD EPYC).", "r²SCAN single point with band energies (9 atoms, 245 k-points, bands at 188 k-points): 14 s on 16 vCPUs (AMD EPYC).", "r²SCAN single point with density of states (9 atoms, 108 k-points, 864-point k-mesh for the density of states): 11 s on 16 vCPUs (AMD EPYC).", "r²SCAN+SOC single point with density of states (9 atoms, 108 k-points, 864-point k-mesh for the density of states): 36 s on 16 vCPUs (AMD EPYC).", "Together these used 44 vCPU-minutes."]}}